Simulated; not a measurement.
{"formula": "PbS2", "space_group": "Pa-3", "property": "electronic permittivity and Born charges", "method": {"name": "HSE06 perturbation theory, with the ions held, on the structure from r²SCAN+rVV10", "program": "dft", "known_error": "In our tests of HSE06 on 19 crystals without moments, the electronic permittivity was typically 2% from the measured one, and at worst 35% too low."}, "notes": ["The indices and the reflectance, at normal incidence, hold well below the gap and above the vibrations, and the polarisability is by Clausius and Mossotti's relation.", "Tensors have x along a and y in the plane of a and b, and a Born tensor is that of the atom at its site's listed position, with a row for each direction of the field.", "The structure's stability wasn't tested in HSE06.", "The values leave out spin–orbit coupling.", "The remaining notes are on the crystal's structure and ground state.", "Without spin–orbit coupling, the gap in r²SCAN+rVV10 of a compound of Pb, Bi or Po can be far wider than the real one, as it is in PbTe and Bi₂Te₃.", "With spin–orbit coupling a gap in r²SCAN+rVV10 is usually too narrow, so it needn't be nearer the real one than the gap without."], "caution": "Some of these results are doubtful; see the notes after them.", "structure": {"cell": {"a": 6.885}, "sites": [["Pb", "4a", 0, 0, 0], ["S", "8c", 0.4128, 0.4128, 0.4128]], "relaxed_in": "r²SCAN+rVV10", "starting_structure": "a calculated one from the Open Quantum Materials Database"}, "values": {"electronic_permittivity": 7.92, "refractive_index": 2.81, "principal_refractive_indices": [2.815, 2.815, 2.815], "birefringence": 0.0, "reflectance_below_the_gap": 0.226, "electronic_polarisability_Å3_per_formula_unit": 13.6, "electronic_permittivity_tensor": [[7.92, 0, 0], [0, 7.92, 0], [0, 0, 7.92]], "born_charges_e": [{"site": "Pb", "mean": 3.69, "tensor": [[3.69, -0.04, -0.26], [-0.26, 3.69, -0.04], [-0.04, -0.26, 3.69]]}, {"site": "S", "mean": -1.85, "tensor": [[-1.85, 0.61, 0.53], [0.53, -1.85, 0.61], [0.61, 0.53, -1.85]]}]}, "ground_state": {"method": "r²SCAN+rVV10", "program": "dft", "energy_above_hull_meV_per_atom": 73, "magnetic_order": "none"}, "notes_on_the_results": {"notes": ["Where the gap without exact exchange is narrow or closed, as it is here, HSE06's electronic permittivity can be far off. In our test on PbS, as HSE06 relaxed it, it was 24% too low.", "The remaining notes are on the crystal's structure and ground state.", "Another structure of this formula, one from the Materials Project in space group I4/mcm, lies 46 meV per atom below the crystal."]}, "run_times": {"this_property": ["HSE06 single point (12 atoms, 32 k-points): 15 s on 16 vCPUs (AMD EPYC).", "HSE06 DFPT permittivity and Born charges with their ground state (12 atoms, 32 k-points, further k-points of its own for the field's response): 77 s on 32 vCPUs (AMD EPYC).", "Together these used 45 vCPU-minutes."]}}